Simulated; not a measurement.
{"formula": "CuIn5Te8", "space_group": "P-42m", "property": "spin–orbit splittings at the band edges", "method": {"name": "r²SCAN with spin–orbit coupling", "program": "dft", "known_error": "In our tests on 11 semiconductors with no atom heavier than tellurium, r²SCAN's split-off energies were typically 5% under the measured ones (in Carrier and Wei, arXiv:cond-mat/0403409), while its gaps are usually too narrow, and its spin splittings have had only one test against measurement (Sakano et al., arXiv:1205.3005)."}, "notes": ["The bands, and so the gap, were made self-consistent with spin–orbit coupling, with no atom moved.", "The remaining notes are on the crystal's structure and ground state.", "r²SCAN+rVV10 puts Cu's and Ag's filled d levels too high, so such a compound's gap is typically 0.6 to 1.1 eV too narrow, and can close.", "With spin–orbit coupling a gap in r²SCAN+rVV10 is usually too narrow, so it needn't be nearer the real one than the gap without."], "values": {"r²SCAN_gap_without_the_coupling_eV": 0.69, "r²SCAN_gap_with_the_coupling_eV": 0.52, "valence_top_at": "Γ", "conduction_bottom_at": "Γ", "valence_split_off_energy_eV": 0.44, "valence_spin_splitting_meV": 0, "valence_spin_splitting_coefficient_α_eV_Å": 0.17, "conduction_spin_splitting_meV": 0, "conduction_spin_splitting_coefficient_α_eV_Å": 0.11}, "measured": ["Measured on CuIn5Te8 (alloy, I-42m): band gap 0.94 eV (UV-vis absorption)."], "structure": {"cell": {"a": 6.21, "c": 12.395}, "sites": [["Cu", "1a", 0, 0, 0], ["In", "1b", 0.5, 0.5, 0.5], ["In", "4m", 0, 0.5, 0.2382], ["Te", "4n", 0.2244, 0.2244, 0.3845], ["Te", "4n", 0.258, 0.258, 0.8984]], "relaxed_in": "r²SCAN+rVV10", "starting_structure": "a guess, made by putting other elements into another crystal's structure, and relaxing or resizing it with learned potentials"}, "ground_state": {"method": "r²SCAN+rVV10", "program": "dft", "energy_above_hull_meV_per_atom": 7, "magnetic_order": "none"}, "notes_on_the_results": {"notes": ["Without the coupling, the valence edge at Γ has three levels within 297 meV. With it, the second pair of levels there lies 170 meV lower than the first, and the third 594 meV lower. That fits one threefold level which the crystal field has split, with a split-off energy of 435 meV, though the levels' orbitals weren't examined.", "Without the coupling, the conduction edge isn't a threefold level that lies clear of the other bands, so it gets no split-off energy.", "Spins at the valence edge: the band's two branches lie within 1 meV of each other. Near Γ they part by 2αk, with a linear coefficient α of 0.17 eV Å across [0 0 1] and next to nothing along it. The two branches carry next to no spin.", "Spins at the conduction edge: the band's two branches lie within 1 meV of each other. Near Γ they part by 2αk, with a linear coefficient α of 0.11 eV Å across [0 0 1] and next to nothing along it. The spins turn the opposite way to k as k goes round the point, in Dresselhaus's pattern. Their component along any one axis makes up at most 50% of their squared length, with each direction of k weighted by its splitting squared. Rashba's pattern makes up 0% of the spins' squared length, with the same weights.", "The remaining notes are on the crystal's structure and ground state.", "The crystal lies 7 meV per atom above another structure of this formula, one from the Materials Project in space group C2."]}, "run_times": {"this_property": ["r²SCAN single point, 2 runs (14 atoms): 12 s (18 k-points) and 23 s (72 k-points) on 4 vCPUs (AMD EPYC).", "r²SCAN single point with band energies (14 atoms, 72 k-points, bands at 45 k-points): 21 s on 16 vCPUs (AMD EPYC).", "r²SCAN single point with band energies (14 atoms, 72 k-points, bands at 13 k-points): 43 s on 4 vCPUs (AMD EPYC).", "r²SCAN+SOC single point with band energies (14 atoms, 36 k-points, with a search for the band edges over many further k-points): 76 s on 16 vCPUs (AMD EPYC).", "Together these used 31 vCPU-minutes."]}}